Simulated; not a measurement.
{"material": "amorphous Si₁₅Ge₅Se₈₀", "family": "infrared chalcogenide glasses", "design": {"base": "Se", "second": "Ge", "second_percent": 5, "third": "Si", "third_percent": 15, "fourth": null, "fourth_percent": 0}, "nominal_atomic_percent": {"Ge": 5.0, "Se": 80.0, "Si": 15.0}, "method": "One cell of this glass, which learned potentials quenched from the melt and DFT then relaxed. One cell's values scatter about the glass's. The melts were cooled under a load, which was chosen to bring six trial glasses near their measured densities. So fast a quench leaves more disorder than a real glass has, and the composition may really crystallise or unmix. VASP then calculated the cells in r²SCAN+rVV10 at one k-point, without spin. A cell counts as relaxed if no force is over 0.15 eV/Å. A learned potential proposes how the ions follow a strain or a field, and directions in which it slides are pinned. That can leave one cell's modulus a fifth too high. The moduli are Voigt's averages, an upper bound. Neighbours are counted within 0.4 Å of the sum of their covalent radii but not across four-membered rings, and their means are over the atoms. The mean bond length averages each kind of bond's median. The formation energy is from the elements' crystals and molecules, whose runs had their own cutoff and k-meshes, with no correction. The electrons' responses are plain r²SCAN's. The spectrum is of independent electrons on a finer mesh, with the empty bands raised by HSE06's shift. Tauc's line is fitted where α is 100,000 to 400,000 per cm. The index is at 1550 nm, from that spectrum alone. The index leaves out the defects' absorption, below the Tauc gap or under 0.25 eV in r²SCAN. A nearly gapless cell's index can be a fifth from the others'.", "check_against_measurements": {"summary": "Against measurements on chalcogenide films and glasses, this method's mean error, and its root-mean-square error in a change, were: density 3% low and 4% (32 cases, and 1 with no value); Young's modulus 14% low and 20% (32 cases); index 7% high and 11% (18 cases); dielectric constant κ 4% high and 24% (8 cases, and 2 with no value); Tauc gap 22% low and 29% (27 cases). Over amorphous materials of all sorts, they were 1% high and 2% for 50 bond lengths, and 1% high and 13% for 53 coordination numbers. Between like materials the Tauc gap did no better than predicting no change. There were too few cases to judge dielectric constant κ. No formation energy or thermal conductivity was compared.", "properties": {"density": {"bar": "met", "least_change_taken_as_resolved": "10%"}, "Young's modulus": {"bar": "missed, with an error in a change of 20%, against a bar of 13% and 44% for predicting no change", "least_change_taken_as_resolved": "22%"}, "refractive index": {"bar": "missed, with an error in a change of 11%, against a bar of 3.5% and 22% for predicting no change", "least_change_taken_as_resolved": "13%"}, "mean bond length": {"bar": "missed, with an error in a change of 2.7% among films, against a bar of 2% and 22% for predicting no change", "least_change_taken_as_resolved": "4%"}, "mean coordination number": {"bar": "missed, with an error in a change of 13% (15% among films), against a bar of 10% and 69% for predicting no change", "least_change_taken_as_resolved": "17%"}}, "failed": {"Tauc gap, between like materials": "an error in a change of 29%, against a bar of 9% and 24% for predicting no change"}}, "atoms_in_the_cell": {"Ge": 5, "Se": 80, "Si": 15}, "density_g_per_cm3": 3.88, "youngs_modulus_gpa": 13.019, "mean_coordination": 2.4, "mean_bond_length_angstrom": 2.329, "formation_energy_ev_per_atom": -0.186, "static_dielectric_constant": 6.845, "refractive_index": 2.34, "tauc_gap_ev": 1.734, "bulk_modulus_gpa": 10.557, "shear_modulus_gpa": 5.029, "electronic_dielectric_constant": 5.603, "hse06_gap_between_levels_at_gamma_ev": 1.998, "failures": [], "structure_from_the_learned_potential": {"cubic_cell_side_angstrom": 14.454, "positions_angstrom": {"Ge": [[7.175, 2.822, 1.628], [13.597, 1.396, 8.508], [8.715, 5.067, 8.888], [12.575, 6.154, 14.17], [8.799, 0.03, 0.029]], "Se": [[7.656, 0.761, 7.291], [2.927, 7.439, 11.08], [12.137, 12.815, 11.243], [0.067, 12.241, 0.362], [4.585, 11.064, 11.27], [0.77, 0.164, 11.144], [8.423, 6.975, 10.327], [9.772, 13.909, 2.134], [10.274, 5.664, 7.189], [7.472, 3.941, 4.876], [3.218, 5.321, 8.127], [7.495, 9.394, 12.726], [6.571, 4.383, 8.131], [6.667, 0.986, 0.253], [7.97, 2.801, 11.655], [4.476, 2.343, 10.392], [2.997, 1.185, 1.957], [13.387, 6.668, 4.927], [1.795, 10.762, 4.723], [6.979, 5.466, 13.663], [3.4, 6.315, 14.422], [3.928, 3.658, 12.243], [1.01, 11.098, 10.301], [8.086, 12.153, 9.205], [11.833, 2.408, 7.295], [6.411, 11.851, 5.899], [11.414, 6.572, 1.773], [13.143, 10.239, 6.526], [12.261, 5.118, 10.689], [4.813, 11.959, 13.521], [11.729, 3.571, 3.892], [14.383, 7.702, 13.877], [8.744, 6.991, 5.966], [1.197, 2.592, 8.143], [13.059, 9.328, 10.867], [3.709, 2.253, 5.317], [0.023, 4.915, 6.152], [8.579, 12.756, 12.885], [0.285, 4.877, 1.864], [10.695, 1.247, 13.717], [5.791, 7.569, 2.198], [13.478, 1.01, 1.625], [9.378, 10.266, 1.257], [2.318, 7.17, 3.566], [0.208, 7.462, 8.642], [11.013, 9.392, 5.891], [3.52, 8.991, 7.651], [5.053, 3.814, 1.973], [8.578, 5.846, 3.948], [2.096, 2.581, 13.232], [7.195, 11.146, 1.612], [11.052, 6.367, 12.381], [9.07, 8.621, 8.712], [10.103, 13.027, 6.032], [2.455, 13.748, 6.764], [11.315, 10.778, 10.369], [5.298, 7.118, 10.701], [13.674, 13.555, 7.93], [0.08, 1.45, 4.812], [3.034, 0.644, 14.109], [13.511, 4.007, 0.03], [5.694, 13.618, 4.465], [3.182, 12.411, 10.091], [8.729, 8.368, 0.059], [2.733, 9.792, 1.245], [9.578, 3.122, 9.965], [6.393, 1.162, 11.115], [8.312, 2.186, 3.609], [13.378, 1.644, 10.853], [10.014, 11.116, 4.668], [8.562, 4.522, 0.683], [13.187, 12.846, 3.982], [12.155, 12.176, 0.427], [14.44, 5.799, 10.446], [5.527, 7.826, 6.986], [13.676, 9.311, 2.785], [7.217, 10.038, 8.5], [2.267, 13.599, 2.881], [13.059, 9.494, 13.278], [5.472, 0.278, 8.051]], "Si": [[13.187, 3.131, 5.577], [12.864, 5.404, 3.108], [2.456, 7.342, 8.862], [6.99, 11.381, 13.805], [3.575, 7.745, 1.743], [4.422, 0.205, 6.043], [1.795, 1.434, 6.285], [8.065, 12.985, 7.072], [11.647, 14.364, 0.859], [13.987, 10.798, 4.485], [5.421, 5.764, 0.851], [5.271, 6.171, 8.58], [1.483, 9.223, 3.066], [0.068, 13.504, 2.236], [14.109, 12.925, 10.103]]}}, "structure_relaxed_by_dft": {"cubic_cell_side_angstrom": 14.486, "positions_angstrom": {"Ge": [[7.199, 2.792, 1.582], [13.65, 1.457, 8.572], [8.742, 5.092, 8.888], [12.583, 6.132, 14.227], [8.851, 0.03, 14.48]], "Se": [[7.687, 0.729, 7.312], [2.938, 7.46, 11.056], [12.143, 12.781, 11.294], [0.091, 12.22, 0.407], [4.548, 11.035, 11.357], [0.683, 0.192, 11.293], [8.427, 6.993, 10.348], [9.821, 13.949, 2.104], [10.306, 5.71, 7.197], [7.431, 3.938, 4.817], [3.217, 5.31, 8.136], [7.453, 9.462, 12.706], [6.609, 4.396, 8.129], [6.708, 0.973, 0.163], [8.019, 2.846, 11.686], [4.482, 2.544, 10.398], [3.067, 1.184, 2.012], [13.46, 6.691, 4.924], [1.825, 10.811, 4.733], [6.958, 5.471, 13.68], [3.389, 6.321, 14.484], [3.834, 3.783, 12.267], [1.052, 11.193, 10.316], [8.031, 12.145, 9.233], [11.891, 2.501, 7.363], [6.393, 11.86, 5.91], [11.425, 6.606, 1.801], [13.183, 10.281, 6.558], [12.301, 5.157, 10.767], [4.86, 12.106, 13.525], [11.751, 3.598, 3.95], [14.394, 7.683, 13.952], [8.753, 7.001, 5.945], [1.246, 2.591, 8.192], [13.05, 9.306, 10.874], [3.72, 2.27, 5.345], [0.108, 4.939, 6.091], [8.674, 12.756, 12.902], [0.243, 4.821, 1.849], [10.769, 1.215, 13.694], [5.8, 7.49, 2.28], [13.536, 0.996, 1.628], [9.379, 10.224, 1.214], [2.307, 7.183, 3.597], [0.199, 7.486, 8.657], [11.087, 9.368, 5.916], [3.56, 8.997, 7.662], [5.059, 3.747, 1.924], [8.614, 5.808, 3.943], [2.07, 2.585, 13.25], [7.223, 11.182, 1.584], [11.074, 6.417, 12.415], [9.081, 8.621, 8.715], [10.102, 12.982, 6.045], [2.471, 13.778, 6.782], [11.318, 10.765, 10.372], [5.316, 7.156, 10.682], [13.685, 13.637, 7.994], [0.062, 1.44, 4.877], [3.137, 0.731, 14.164], [13.444, 3.95, 0.056], [5.697, 13.633, 4.479], [3.25, 12.373, 10.044], [8.638, 8.381, 0.018], [2.802, 9.812, 1.292], [9.618, 3.155, 9.972], [6.365, 1.313, 11.107], [8.351, 2.196, 3.578], [13.408, 1.73, 10.917], [10.033, 11.068, 4.691], [8.559, 4.539, 0.666], [13.21, 12.877, 4.024], [12.219, 12.176, 0.436], [14.474, 5.878, 10.516], [5.495, 7.773, 6.941], [13.719, 9.35, 2.821], [7.198, 10.029, 8.506], [2.294, 13.614, 2.864], [13.038, 9.437, 13.306], [5.489, 0.332, 8.079]], "Si": [[13.242, 3.17, 5.612], [12.884, 5.415, 3.113], [2.454, 7.349, 8.844], [7.023, 11.455, 13.807], [3.594, 7.739, 1.788], [4.443, 0.21, 6.064], [1.808, 1.441, 6.317], [8.056, 12.97, 7.09], [11.712, 14.381, 0.838], [14.041, 10.841, 4.515], [5.415, 5.741, 0.861], [5.27, 6.167, 8.576], [1.504, 9.254, 3.088], [0.075, 13.513, 2.264], [14.12, 12.993, 10.167]]}}, "run_times": ["melt and quench on a learned NEP in LAMMPS, and an anneal on PET-MAD-S 1.6, 6 runs (100 atoms): 712 to 1,035 s each on 4 vCPUs (AMD EPYC, Intel Xeon).", "r²SCAN+rVV10 relaxation in VASP, 6 runs (100 atoms): 445 to 2,605 s each on 16 vCPUs (AMD EPYC).", "r²SCAN response to a field in VASP, 4 runs (100 atoms): 1,005 to 1,466 s each on 16 vCPUs (AMD EPYC, Intel Xeon).", "r²SCAN+rVV10 force constants in VASP, 4 runs (100 atoms): 474 to 816 s each on 16 vCPUs (AMD EPYC, Intel Xeon).", "r²SCAN+rVV10 elastic constants in VASP, 6 runs (100 atoms): 719 to 2,366 s each on 16 vCPUs (AMD EPYC, Intel Xeon).", "HSE06 levels in VASP, 4 runs (100 atoms): 200 to 494 s each on 16 vCPUs (AMD EPYC, Intel Xeon).", "r²SCAN optical spectrum in VASP, 4 runs (100 atoms): 425 to 493 s each on 16 vCPUs (AMD EPYC, Intel Xeon)."]}